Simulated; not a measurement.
{"material": "P4₁2₁2 SiO₂(101) on monolayer WSe₂", "what": "A dielectric film's permittivity, and the inverse capacitance of its ideal interface, calculated in r²SCAN+rVV10", "check_against_measurements": "The interface capacitance from this method failed its check against measurements, so it is only an ideal, abrupt interface's and shouldn't be taken for a real device's. On six measured capacitors it did worse than guessing, being about 60 m²/F too low for two of amorphous Al₂O₃, for which sapphire stood in, and from 7 too low to 9 too high for the others. The permittivities were far better than guessing, but also missed the bars that were set beforehand: the static one through a few crystals with soft modes, and the electronic one narrowly.", "cell": {"method": "Both lattices are from r²SCAN+rVV10 in VASP, and the channel is strained to fit the film. This is the pair's smallest fit, whose faces needn't be those that would grow. The learned potential PET-MAD, with D3's dispersion, relaxed 32 placings and chose the endings and how the two lie, on a thicker channel that was then cut to one layer. r²SCAN+rVV10 in our DFT code then relaxed the stack to 0.01 eV/Å, within any symmetry that it nearly had, and with the channel's furthest plane of atoms held where that potential left it. The DFT runs have no spin. It wasn't searched for unstable modes, and nothing tests whether the two would react.", "film": {"bulk_lattice_lengths_A": [4.954, 4.954, 6.855], "atoms": 144, "thickness_between_outer_atoms_A": 22.7, "plane_at_the_interface_before_relaxing": "2 O"}, "channel": {"bulk_lattice_lengths_A": [3.299, 3.299, 13.083], "atoms": 27, "thickness_between_outer_atoms_A": 3.4, "plane_at_the_interface_before_relaxing": "9 Se", "strain_in_the_plane": "+0.1% and −1.3%"}, "shortest_distance_across": "2.41 Å, from the channel's Se to the film's Si"}, "warnings": ["The film meets the channel with a bare cut of its crystal, whose atoms lack neighbours. A real, passivated face may lie further off, and each Å of vacuum adds 11.3 m²/F."], "with_frozen_ions": {"method": "r²SCAN+rVV10, with electrons and then holes drawn in by a charged sheet over the film. The ions are frozen.", "program": "our DFT code", "no_value": "The gate changed the filling of the film's own levels by more than our limit, which is 2% of the added carriers, with both electrons and holes. That says nothing of a real stack's leakage, since this functional's gaps are too narrow and the levels may belong to the film's cut faces."}, "bulk_crystal": {"method": "The dielectric response of the film's bulk crystal in r²SCAN+rVV10, along the film's normal, at 0 K and in a fixed cell", "program": "our DFT code", "known_error": "Against measurements, the electronic value was 5% too high on average (41 crystals). The static one was a median of 5% off (43), but up to 60% too high where a mode is soft, and over three times too high in rutile.", "pressure_at_this_lattice_GPa": -0.6, "static_permittivity": 4.01, "electronic_permittivity": 2.25}, "structure": {"about": "As relaxed above. The first 144 atoms are the film's.", "cell_in_the_plane_A": [[4.954, 8.458], [-4.954, 8.458]], "symbols": "O Si O O Si O O Si O O Si O O Si O O Si O O Si O O Si O O Si O O Si O O Si O O Si O O Si O O Si O O Si O O Si O O Si O O Si O O Si O O Si O O Si O O Si O O Si O O Si O O Si O O Si O O Si O O Si O O Si O O Si O O Si O O Si O O Si O O Si O O Si O O Si O O Si O O Si O O Si O O Si O O Si O O Si O O Si O O Si O O Si O O Si O O Si O O Si O Se W Se Se W Se Se W Se Se W Se Se W Se Se W Se Se W Se Se W Se Se W Se", "positions_A": "0.32 9.40 33.59; 0.11 10.42 32.45; -0.27 12.04 32.78; 1.58 1.65 32.77; 2.81 7.06 33.00; 1.63 13.86 32.84; 4.09 6.19 33.30; 0.08 13.55 32.47; -1.12 9.99 31.39; -2.19 7.77 32.45; -2.48 9.23 31.79; -0.17 14.02 30.94; 1.62 0.39 30.45; -0.54 13.74 29.40; 3.80 6.61 28.73; 0.83 4.84 29.77; 1.65 0.85 28.92; 0.74 8.74 28.93; -1.84 9.01 28.31; -0.59 8.00 28.42; -1.65 12.57 29.35; 1.33 2.43 28.82; 1.80 3.96 28.80; 4.49 6.99 26.20; 1.72 4.50 27.27; -0.13 8.07 25.52; 0.09 9.66 25.77; -3.81 6.69 24.15; 2.26 3.91 25.86; 1.32 11.93 25.10; 3.83 3.54 26.00; -0.07 11.13 25.12; 3.54 6.97 23.77; 2.02 5.01 24.72; 2.03 6.42 23.95; -0.63 10.97 23.62; 1.42 6.23 22.47; -0.24 10.83 22.06; 0.34 12.24 21.54; 0.89 1.24 21.06; 2.10 6.43 21.01; 0.92 14.68 20.73; 3.35 5.44 20.87; 4.86 4.98 20.54; -1.56 10.44 21.24; -2.24 8.09 20.13; -2.62 9.65 20.34; -0.05 12.85 19.03; 2.30 1.91 18.89; -0.36 13.53 17.60; 4.27 6.63 17.90; 1.02 5.01 15.82; 1.66 1.34 17.51; 0.12 9.17 17.55; -2.35 8.68 16.84; -0.81 8.31 16.55; 3.36 4.32 16.88; 1.48 2.53 16.43; 2.17 3.89 15.90; -0.40 8.66 15.03; 2.73 3.66 14.40; 0.02 7.95 13.63; -0.26 9.06 12.44; -3.32 6.76 14.30; 2.32 3.82 12.84; 1.02 11.31 12.01; 3.34 2.89 11.98; -0.30 10.47 11.74; 4.03 6.60 13.61; 2.22 5.32 12.34; 2.71 6.90 12.68; -3.12 7.26 11.72; -0.64 1.03 34.21; 0.06 2.02 33.25; 0.36 3.68 33.58; 1.45 10.59 31.47; -2.01 6.28 32.85; 1.51 6.15 33.18; -1.01 5.95 34.08; 0.19 5.20 33.28; 4.11 10.65 31.86; 2.75 8.25 32.01; 2.84 9.80 31.38; -0.77 5.51 31.77; 3.12 9.46 29.82; -0.66 5.36 30.07; -0.94 6.82 29.49; 0.79 13.36 28.59; 2.12 9.48 28.56; 0.56 0.06 28.05; 2.92 8.69 27.39; 4.19 7.72 27.61; -1.79 4.33 29.58; 1.81 11.00 28.12; 2.14 12.55 28.33; -0.31 7.36 26.96; 2.82 13.09 26.97; 4.78 7.44 24.68; 4.97 9.03 24.56; 1.16 7.49 24.78; 2.79 12.47 25.46; 1.48 2.56 25.45; 3.83 11.24 25.36; 0.16 2.17 24.61; -1.45 7.81 24.62; 3.25 13.63 24.44; -2.23 6.60 23.88; 0.26 2.78 23.11; -1.94 6.69 22.31; -0.09 2.42 21.58; 0.15 3.72 20.65; 0.88 9.67 21.86; -2.48 6.64 20.79; 0.97 6.09 19.90; -1.64 5.55 19.96; -0.16 4.96 19.68; 3.34 10.38 21.49; 2.59 7.95 20.81; 2.15 9.50 20.88; -0.14 4.48 18.13; 1.78 10.01 19.40; -0.35 5.18 16.68; -0.65 6.74 16.87; 0.93 13.44 16.63; 1.62 9.69 17.83; 0.23 0.69 17.91; 2.67 8.57 17.34; 4.19 8.08 17.20; -1.54 4.43 15.89; 1.92 11.05 17.03; 1.92 12.31 16.05; 4.67 7.99 15.68; 1.42 11.82 14.58; 5.18 7.52 14.23; 0.40 0.55 13.48; 1.55 7.49 13.71; 2.07 11.86 13.11; 0.84 3.08 12.64; 3.31 10.76 13.11; -0.15 1.91 12.97; -0.91 6.70 13.30; -2.39 4.82 12.67; -2.47 6.46 12.88; 3.00 7.91 11.53; -1.83 13.02 6.00; 3.12 6.47 7.68; -1.84 13.06 9.34; -0.18 10.21 6.02; -0.18 12.12 7.70; -0.20 10.21 9.35; 1.47 7.40 6.00; 1.49 9.26 7.71; 1.45 7.36 9.35; -0.18 15.86 6.02; -0.19 0.81 7.70; -0.18 15.84 9.38; 1.47 13.03 6.03; -3.48 6.47 7.69; 1.48 13.06 9.37; 3.12 10.21 6.02; -1.84 3.64 7.69; 3.14 10.21 9.38; -3.49 10.21 6.02; 1.47 3.64 7.68; -3.51 10.21 9.37; -1.84 7.40 6.02; -1.86 9.26 7.70; -1.82 7.37 9.36; -0.20 4.56 6.00; -0.18 6.46 7.66; -0.18 4.58 9.36"}, "run_times": ["structure search with the learned potential PET-MAD and D3 (198 atoms): 477 s on 16 vCPUs (AMD EPYC).", "r²SCAN+rVV10 relaxation of the stack in our DFT code (171 atoms): 1,883 s on 32 vCPUs (AMD EPYC).", "r²SCAN+rVV10 gating of the stack with frozen ions in our DFT code, 2 runs (171 atoms): 675 to 737 s each on 16 vCPUs (AMD EPYC).", "r²SCAN+rVV10 dielectric response of the bulk crystal in our DFT code (12 atoms): 39 s on 16 vCPUs (AMD EPYC)."]}